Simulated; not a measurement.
{"material": "amorphous SiO₂/largely crystalline HfO₂ with an oxide layer of 75% Th and 25% Al", "family": "dipole layers between amorphous silica and largely crystalline hafnia", "design": {"dopant": "Th", "codopant": "Al", "share": 25}, "added_cations_1e14_per_cm2": {"Al": 1.81, "Th": 5.44}, "method": "Learned potentials made this structure. NEP89 quenched the two films, and PET-MAD relaxed them, and then, with every mass set to 25 u, melted the middle of the stack at 5000 K, held it at 3200 K for 4.5 ps, cooled it to 1400 K in 9 ps and then to 100 K, and relaxed it. r²SCAN in our DFT code at 500 eV (PAW, Γ point, dipole correction) then relaxed it for up to 12 steps, towards 0.12 eV/Å. Atoms tagged 0 stayed where the potentials put them, and those tagged 2 moved as one body. The undoped stacks' and crystalline oxides' values were calculated beforehand in our DFT code, with the same PAW files. A threshold shift is the vacuum step of a blank, which is the same stack with a layer of HfO₂, less this stack's.", "check_against_measurements": {"summary": "This method missed its check against measured shifts twice. At first, against the stack with no layer, only three of La, Al, Y, Mg and Sc had the right sign, where four were asked. The blank was brought in after that, and Ti, Ta, Sr and three lanthanides were tried, the last with Y standing in for them in the melt. Differences between layers were then 0.32 V off (root mean square), where 0.25 was allowed and predicting no change gives 0.44. Against the blank, ten of the 11 shifts were too negative, and two of the three measured as positive weren't reproduced. The most negative shift was about twice the largest reported for it, and for the four new elements with negative measured shifts, differences were no better than predicting none. So the check supports a large change's direction, and not its size. Most measured doses are unknown, and two values are inferred from abstracts. The other elements, and the gap, thickness and energy, are unchecked.", "properties": {"threshold shift": {"bar": "missed, with differences between layers 0.32 V off, where 0.25 was allowed and predicting no change gives 0.44, and two of three measured positive shifts not reproduced", "least_change_taken_as_resolved": "0.75 V"}}}, "limits": "There is no silicon channel, gate metal or fixed charge, and the layer was put at the interface by hand. The potentials have no explicit long-range electrostatics. PET-MAD's energies favour large dipoles more than r²SCAN's do, so it probably exaggerates differences between layers. The slab's free faces can set its gap. The melt's height is fixed by an assumed volume for each oxide, which the added thickness mostly repeats.", "zero_of_the_shifts": "The blank only adds HfO₂ to HfO₂, which should shift nothing, yet its vacuum step lies 0.26 ± 0.05 V from that of the stack with no layer, for an unknown cause. So the zero of these shifts is unsure by about that much, and those from the blank were mostly more negative than the measured ones. This layer's mean shift is negative from the blank and positive from the stack with no layer, so the calculation doesn't show which way it moves a threshold.", "cells": 127, "threshold_shift_V": {"mean": -0.252, "standard_error": 0.064}, "added_thickness_angstrom": {"mean": 2.857, "standard_error": 0.021}, "slab_gap_r2SCAN_plus_HSE06_opening_eV": {"mean": 5.119, "standard_error": 0.047}, "energy_per_cation_from_crystalline_oxide_eV": {"mean": 0.525, "standard_error": 0.03}, "single_cells_shifts_V": [0.55, -0.72, -0.92, -1.16, -1.29, -0.37, -1.44, -1.24, 0.14, -0.63, -0.23, 0.31, -1.69, -1.3, -0.74, 0.39, -0.31, -0.42, 0.11, -1.02, -0.98, -0.43, 0.41, -0.09, -0.34, 2.25, -0.43, 0.24, 0.26, 0.64, 0.53, -1.51, -1.21, -0.58, 0.15, 0.41, 0.51, 0.52, -0.85, 0.09, -0.31, -0.02, -0.94, -0.67, 0.87, 1.09, 1.32, 0.71, 0.41, -0.14, 0.21, -0.0, -0.21, -0.57, 0.6, -0.51, -1.11, 0.84, -1.28, -0.25, 0.32, -1.61, -0.39, -0.56, -0.11, 0.07, -0.62, -1.44, -0.3, 0.18, -0.02, 0.61, -0.62, 0.38, -1.2, -1.59, 0.01, -1.24, 0.09, -1.33, 0.15, 0.11, -0.92, -0.2, 0.4, -0.19, 0.33, -0.73, -1.39, 0.24, -1.41, 0.56, 0.46, 0.23, 0.12, -0.13, -0.56, 1.35, -1.53, -0.4, -0.26, 0.41, -0.62, 0.36, -1.07, -0.61, -0.72, -0.2, 0.04, -0.63, 0.24, 0.24, -0.85, -0.14, -0.28, 0.51, -0.59, -1.1, -0.56, -1.01, 0.49, -1.06, -0.32, 0.39, 0.33, 0.26, -0.02], "report": "Means over 127 cells, each ± its standard error. Learned potentials melted, quenched and relaxed them, and r²SCAN relaxed their middles further.\nLeft out: 1 because an atom of the melt reached an outer face.\nThreshold shift from the blank: −0.25 ± 0.06 V. Single cells scatter by 0.72 V, with quartiles of −0.72, −0.21 and +0.26 V.\nThat is a dipole of −0.09 ± 0.02 D for each added cation, counted positive where the hafnia's side is positive.\nFrom the stack with no layer, the shift would be +0.02 ± 0.07 V. The check against measurements didn't settle which zero is better. The two zeros give opposite signs here.\nFormal ionic charges on the same atoms, with no electronic screening, would give −0.32 ± 0.33 V from the blank.\nIn 4 of the cells, HSE06 at fixed atoms moves the shift by −0.00 ± 0.01 V. That isn't included.\nMeasured with Al alone, in other stacks: +40 mV for each 10¹⁴/cm² (Suarez-Segovia et al., IEEE Electron Device Letters), and +0.12 V for 0.56 nm of its oxide (Zheng et al., IEEE Transactions on Electron Devices, 2022).\nNo measured shift was compared for Th.\nAl: effective coordination number 4.1, with Al–O bonds of 1.79 Å. Of its oxygens, 40% also bind Si and 47% Hf. Its depths have a standard deviation of 2.3 Å.\nTh: effective coordination number 5.5, with Th–O bonds of 2.33 Å. Of its oxygens, 39% also bind Si and 57% Hf. Its depths have a standard deviation of 2.0 Å.\nAgainst the stack with no layer, Si–O–Si bridges change by −3.0 ± 0.2 a cell, and oxygens on just one Si by +5.9 ± 0.4. Against the blank, whose HfO₂ itself opens about two bridges, they change by −0.9 ± 0.2 and +1.8 ± 0.4.\nThickness added to the stack with no layer: +2.86 ± 0.02 Å. The melt was held 2.93 Å taller, by an assumed 40.4 Å³ for each added cation with its oxygen, so this thickness mostly repeats an input.\nGap of the whole slab: 5.12 ± 0.05 eV, against 5.10 in the blank. It is r²SCAN's mean of 4.04 eV, plus the 1.08 eV that HSE06 adds in 4 of the cells.\nIn r²SCAN the highest filled state lies 94% on O, with 27% in the two unmelted outer layers. In r²SCAN the lowest empty state lies 43% on O, 42% on Hf, 11% on Th, with 57% in the two unmelted outer layers. A state's shares are as our DFT code divides it among the atoms, and another division would give other shares.\nEnergy to take in a cation from Al₂O₃ (space group 167, relaxed in r²SCAN in VASP) and ThO₂ (space group 225, relaxed in r²SCAN in VASP): +0.53 ± 0.03 eV. It includes what the fast quench leaves in the glass.\nr²SCAN's root mean square force on the melted atoms was 0.21 eV/Å before it relaxed them. The largest force left in a cell has a median of 0.10 eV/Å, and is at most 1.81.", "run_times": ["melt and quench of 2 cells with the learned potential PET-MAD, 64 runs (167 atoms): 3,600 to 5,682 s each on 4 vCPUs (AMD EPYC).", "r²SCAN relaxation in our DFT code, 127 runs (167 atoms): 162 to 1,112 s each on 16 vCPUs (AMD EPYC, Intel Xeon).", "HSE06 single point in our DFT code, 4 runs (167 atoms): 688 to 862 s each on 16 vCPUs (AMD EPYC, Intel Xeon)."]}